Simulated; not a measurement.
{"formula": "Mg5Pd6Si", "space_group": "Cmmm", "property": "orbital make-up of the electronic states", "method": {"name": "r²SCAN, with Löwdin's projections of the states", "program": "our DFT code", "known_error": "In our tests on 61 crystals, our DFT code and VASP agreed within 0.05 eV on a centre and 1 point on a share nine times in ten, but another choice of orbitals often changes a share by 10 to 60% of itself, and typically moves a centre by 0.1 eV, or by 0.3 for an early metal's d and 0.7 for a metal's p."}, "notes": ["Our DFT code projects the states on free atoms' orbitals, made orthogonal by Löwdin's method, and our own script averages over energy, so counts and shares are approximate.", "A shell's centre is the mean energy of the middle 80% of its filled states, over all its element's atoms, and its marks are the means around their 10% and 90% points. Its count includes its share of the bonds, so a formally empty shell has one too.", "Energies are from the Fermi level, and states are counted down to −12 eV, or −17 for Si 3p. A shell may have gaps between its marks, so its centre is a mean and needn't be a level. Weight in a distant band can pull a mark far out, and the centre too.", "Densities of states are of both spins, and are converged to about 5%, except beside narrow peaks and in dips. Those at the Fermi level are averaged over about 0.1 eV, so beside a steep edge they take in its tail."], "caution": "Some of these results are doubtful; see the notes after them.", "values": {"filled_shells": {"Pd 4d": {"electrons_per_atom": 9.6, "centre_eV": -3.45, "lower_mark_eV": -4.9, "upper_mark_eV": -2.2}, "Si 3p": {"electrons_per_atom": 3.2, "centre_eV": -4.02, "lower_mark_eV": -6.3, "upper_mark_eV": -0.5}}, "states_at_the_fermi_level_per_eV_per_atom": 0.37, "mean_states_per_eV_per_atom_in_ranges_from_the_fermi_level": {"−1.5 to 0 eV": 0.29, "−0.3 to 0 eV": 0.39, "0 to 0.3 eV": 0.35, "0 to 1.5 eV": 0.29}, "shares_at_the_fermi_level_percent": {"Pd 4d": 31, "Si 3p": 14, "the rest": 56}, "states_at_the_fermi_level_per_eV_per_atom_of_its_element": {"Pd 4d": 0.23, "Si 3p": 0.61}}, "structure": {"cell": {"a": 4.459, "b": 13.365, "c": 6.158}, "sites": [["Mg", "2a", 0, 0, 0], ["Mg", "4i", 0, 0.3305, 0], ["Mg", "4j", 0, 0.3287, 0.5], ["Pd", "4l", 0, 0.5, 0.2667], ["Pd", "8n", 0, 0.1563, 0.2605], ["Si", "2d", 0, 0, 0.5]], "relaxed_in": "r²SCAN", "starting_structure": "a calculated one from the Alexandria database"}, "ground_state": {"method": "r²SCAN", "program": "our DFT code", "energy_above_hull_meV_per_atom": 10, "magnetic_order": "none"}, "notes_on_the_results": {"notes": ["Within 1.5 eV of the Fermi level the density of states, per eV and atom and averaged over about 0.1 eV, is highest (0.41) at −0.35 eV. Within 1.5 eV of the Fermi level it is lowest (0.18) at −1.00 eV.", "The rest of the states lies in shells that aren't named, such as most elements' outer s, or in no orbital, as between the atoms. At the Fermi level it is so large that the named shells are a poor description. Most metals' empty p shells aren't projected on, so their neighbours' counts and shares take in part of that weight."]}, "run_times": {"this_property": ["Our DFT code, r²SCAN single point with density of states (12 atoms, 486 k-points, 2,816-point k-mesh for the density of states): 46 s on 16 vCPUs (AMD EPYC)."]}}